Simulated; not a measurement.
{"title": "The residual resistivity of ScAl (CsCl type) with Al on sites of Sc, 6.1 for each 100 of all its sites, which is 12% of its Sc sites", "composition, at.%": {"Sc": 43.9, "Al": 56.1}, "the perfect crystal": "ScAl (CsCl type), Pm-3m (221)", "series": ["The residual resistivity of ScAl (CsCl type) with Al on sites of Sc", "The residual resistivity of ScAl (CsCl type) with defects, about 6 for each 100 of all the crystal's sites", "The residual resistivity of aluminides with Al on sites of the other element, about 6 for each 100 of all the crystal's sites"], "method": "The Kubo–Greenwood formula, summed by our own script on the levels and velocities of plane-wave PAW DFT in VASP 6.6.1, in r²SCAN, PBEsol and LDA, all on structures that PBEsol relaxed at 400 eV on 2×2×2 k-points. Each method has one self-consistent run on each cell, on 8 other inequivalent k-points, at 400 eV, with a Gaussian smearing of 0.1 eV and the PBE PAW datasets Al and Sc_sv. The runs have no spin, and no moments were tried. A periodic cell conducts perfectly by itself, so each one's conductivity, as a mean over directions, was summed with an added scattering rate η of 0.1 to 0.5 eV (a Lorentzian's half width), and fitted to 1/(ρ + aη) + cη. The result is the cells' mean ρ, and the extrapolation is our own. The atoms are at rest, so it leaves out phonons, as well as grain boundaries, surfaces, spin–orbit coupling and localisation beyond the cell.", "structures found by": "Three supercells of different shapes each had 106 Sc and 106 Al sites. In each, 13 random Sc atoms were replaced by Al. Each cell was shaken and relaxed on the learned potential PET-MAD, and PBEsol then relaxed its atoms and its cell. The disorder is frozen in, and wasn't annealed. We didn't calculate whether the crystal would hold so much, or would hold it in this form, so a real film may instead have other defects, clusters or a second phase.", "our tests": "We compared about 680 of our results with about 3 defects for each 100 sites, in PBEsol, with the dilute limit by another method and program, which they needn't match exactly. In hosts with ample carriers, about 530 defects with no spin gave a median of 0.99 times that limit, with four fifths between 0.78 and 1.22 times, and all between 0.3 and 2.5. Another 70 weak scatterers, whose limit is under 5 µΩ·cm, gave 0.8 to 2.3 times, and 34 that were run with spin 0.2 to 1.9. In semimetals and other hosts with few carriers, 46 gave 0.1 to 3.3 times. That leaves out the cases that we call unresolved and ten whose guests lay in another place, and no larger amount was compared. The functionals share these errors, so their spread is no bound on them.", "lab check": "This method narrowly passed its lab check on crystals. r²SCAN (or PBEsol, for three with moments) was off by a factor of 1.32 on average, where our limit for passing is 1.35, against the measured residual resistivities of 21 crystals with 2 to 26% of vacancies or solutes. It gave 0.6 to 1.3 times the measured value, but 3.5 times for one nitride whose perfect crystal is unstable. It put in the right order all ten pairs that differ only in amount, and whose measured values differ by over 20%. None had interstitials or exchanged atoms, and none was of NiAl, TiN, Ru, Mo, Rh or Ir.", "doubts": ["Some of these results are doubtful; see the notes after them."], "results": {"r²SCAN": {"the residual resistivity, in µΩ·cm": 112, "the same from each cell alone, µΩ·cm": [126, 110, 101], "the same from η of 0.2 to 0.6 eV, µΩ·cm": 121, "the same for the perfect crystal, which should give zero, µΩ·cm": 1.2, "states at the Fermi level, per eV and atom": 0.49, "the perfect crystal's states there": 0.36}, "PBEsol": {"the residual resistivity, in µΩ·cm": 117, "the same from each cell alone, µΩ·cm": [129, 115, 107], "the same from η of 0.2 to 0.6 eV, µΩ·cm": 126, "the same for the perfect crystal, which should give zero, µΩ·cm": 2.0, "states at the Fermi level, per eV and atom": 0.54, "the perfect crystal's states there": 0.4}, "LDA": {"the residual resistivity, in µΩ·cm": 121, "the same from each cell alone, µΩ·cm": [133, 120, 111], "the same from η of 0.2 to 0.6 eV, µΩ·cm": 130, "the same for the perfect crystal, which should give zero, µΩ·cm": 2.3, "states at the Fermi level, per eV and atom": 0.55, "the perfect crystal's states there": 0.4}}, "the methods' range, as % of their mean": 8, "the resistivity over the number of defects for each 100 of all the sites, µΩ·cm": {"r²SCAN": 18, "PBEsol": 19, "LDA": 20}, "each element's rough share of the states at the Fermi level within the atoms' spheres, in r²SCAN, %": {"Sc": 90, "Al": 10}, "the relaxed cells, in PBEsol": {"density, g/cm³": 3.12, "the perfect crystal's density, g/cm³": 3.17, "swelling over the perfect crystal with as many sites, % by volume (unsure by 0.5 points or more)": -1.3, "the largest principal strain of any cell against the perfect crystal, at equal volumes, % (unsure by up to 2 points)": 8.0, "rms move of the atoms from their sites, Å": 0.31, "shortest and typical distance from an atom of the first element to the nearest of the second, Å": {"Sc–Sc": [2.97, 3.15], "Sc–Al": [2.74, 2.85], "Al–Al": [2.64, 2.82]}}, "the first cell": {"vectors, Å": [[-0.239, -13.881, 6.119], [3.341, -6.909, -12.291], [17.514, 3.794, 3.107]], "atoms, Å": [["Al", 3.44, -13.46, -9.27], ["Al", 20.43, -3.34, -9.13], ["Al", 3.57, -17.19, -6.31], ["Al", 3.65, -17.04, -3.1], ["Al", 3.34, -13.55, -6.12], ["Al", 3.28, -13.67, -3.14], ["Al", 3.27, -13.78, 0.09], ["Al", 3.27, -13.94, 2.97], ["Al", 3.18, -10.78, -9.2], ["Al", 3.06, -10.79, -6.14], ["Al", 2.93, -10.8, -3.07], ["Al", 4.73, -9.01, 1.6], ["Al", 2.84, -10.74, 0.09], ["Al", 2.86, -10.71, 3.07], ["Al", 2.99, -7.02, -9.3], ["Al", 3.19, -6.93, -6.18], ["Al", 3.38, -6.91, -3.07], ["Al", 5.21, -4.84, 1.55], ["Al", 3.54, -6.86, 0.1], ["Al", 3.68, -6.77, 2.96], ["Al", 3.65, -16.92, 0.05], ["Al", 3.85, -2.99, -3.12], ["Al", 3.74, -2.97, 0.05], ["Al", 3.42, -0.2, 0.11], ["Al", 8.25, -15.83, -4.65], ["Al", 6.21, -17.57, -6.32], ["Al", 6.39, -17.33, -3.11], ["Al", 7.15, -13.58, -6.01], ["Al", 7.16, -13.52, -3.17], ["Al", 7.19, -13.4, -0.01], ["Al", 7.15, -13.31, 3.12], ["Al", 6.96, -9.9, -9.24], ["Al", 6.84, -10.02, -6.22], ["Al", 6.8, -10.12, -2.97], ["Al", 6.8, -10.22, 0.01], ["Al", 8.37, -8.6, 4.61], ["Al", 6.74, -10.34, 3.15], ["Al", 6.67, -10.56, 6.1], ["Al", 6.67, -7.18, -9.3], ["Al", 8.17, -5.45, -4.61], ["Al", 6.53, -7.26, -6.2], ["Al", 6.43, -7.27, -2.96], ["Al", 6.4, -7.25, 0.11], ["Al", 6.41, -7.16, 3.05], ["Al", 8.45, -15.45, 1.54], ["Al", 6.84, -3.37, -6.06], ["Al", 6.98, -3.36, -3.13], ["Al", 7.12, -3.33, -0.05], ["Al", 7.24, -3.28, 3.18], ["Al", 7.27, 0.54, -0.04], ["Al", 9.93, -17.49, -3.12], ["Al", 9.78, -13.89, -6.1], ["Al", 11.93, -12.18, -1.5], ["Al", 9.84, -13.87, -3.25], ["Al", 10.09, -13.75, 0.05], ["Al", 12.05, -11.77, 4.56], ["Al", 10.3, -13.64, 3.13], ["Al", 10.64, -10.08, -6.17], ["Al", 10.7, -9.92, -2.98], ["Al", 10.73, -9.87, -0.05], ["Al", 10.69, -9.79, 3.11], ["Al", 10.58, -9.78, 6.09], ["Al", 10.43, -6.39, -9.21], ["Al", 10.38, -6.47, -6.05], ["Al", 10.34, -6.58, -3.15], ["Al", 10.28, -6.72, 0.07], ["Al", 10.32, -6.94, 3.12], ["Al", 10.02, -3.7, -6.04], ["Al", 11.73, -1.93, -1.53], ["Al", 9.93, -3.76, -3.22], ["Al", 9.91, -3.68, 0.06], ["Al", 9.96, -3.59, 3.09], ["Al", 10.64, 0.22, -0.1], ["Al", 13.78, -16.78, -3.11], ["Al", 13.63, -13.97, -6.17], ["Al", 13.52, -14.05, -3.12], ["Al", 13.37, -14.07, 0.04], ["Al", 13.25, -14.08, 3.14], ["Al", 13.35, -10.36, -6.16], ["Al", 13.43, -10.22, -2.97], ["Al", 13.56, -10.18, -0.04], ["Al", 13.84, -10.17, 3.05], ["Al", 14.06, -10.1, 6.22], ["Al", 14.13, -6.6, -9.2], ["Al", 14.2, -6.52, -6.17], ["Al", 14.25, -6.38, -3.03], ["Al", 14.23, -6.27, -0.02], ["Al", 14.18, -6.28, 3.1], ["Al", 14.11, -6.29, 6.16], ["Al", 13.9, -2.94, -6.15], ["Al", 13.87, -3.04, -2.99], ["Al", 13.87, -3.2, -0.06], ["Al", 13.84, -3.41, 3.07], ["Al", 13.48, -0.17, -0.12], ["Al", 13.51, 0.0, 3.07], ["Al", 19.07, -14.94, -1.56], ["Al", 17.47, -16.94, -3.02], ["Al", 17.3, -13.25, -3.06], ["Al", 17.25, -13.33, -0.03], ["Al", 17.23, -13.45, 3.08], ["Al", 17.16, -10.44, -6.15], ["Al", 17.07, -10.54, -3.03], ["Al", 16.97, -10.56, -0.01], ["Al", 1.19, -12.56, 1.52], ["Al", 16.83, -10.55, 3.06], ["Al", 16.81, -10.49, 6.19], ["Al", 16.93, -6.79, -6.15], ["Al", 17.07, -6.69, -3.03], ["Al", 17.27, -6.65, 0.0], ["Al", 17.53, -6.61, 3.2], ["Al", 5.09, -15.27, -7.73], ["Al", 17.65, -6.59, 6.12], ["Al", 17.78, -2.95, -6.2], ["Al", 17.84, -2.81, -3.08], ["Al", 17.81, -2.75, 0.01], ["Al", 17.74, -2.72, 3.13], ["Al", 17.45, 0.28, 0.02], ["Al", 4.76, -8.71, -10.75], ["Al", 17.44, 0.06, 3.11], ["Sc", 5.29, -12.09, -7.63], ["Sc", 4.58, -19.3, -4.69], ["Sc", 5.25, -15.29, -4.81], ["Sc", 5.24, -15.16, -1.59], ["Sc", 5.2, -11.98, -4.57], ["Sc", 5.08, -12.06, -1.5], ["Sc", 5.05, -11.95, 1.52], ["Sc", 4.88, -12.14, 4.57], ["Sc", 4.71, -8.84, -7.83], ["Sc", 4.72, -8.89, -4.62], ["Sc", 4.65, -8.98, -1.38], ["Sc", 4.69, -8.89, 4.63], ["Sc", 5.04, -5.28, -7.67], ["Sc", 5.23, -5.21, -4.57], ["Sc", 5.18, -5.06, -1.38], ["Sc", 8.61, -11.84, -7.82], ["Sc", 5.48, -15.11, 1.53], ["Sc", 5.56, -1.35, -1.48], ["Sc", 5.64, -1.48, 1.57], ["Sc", 8.07, -19.05, -4.65], ["Sc", 8.37, -15.62, -1.53], ["Sc", 8.71, -11.53, -4.66], ["Sc", 8.95, -11.72, -1.58], ["Sc", 8.82, -11.61, 1.52], ["Sc", 8.99, -11.58, 4.62], ["Sc", 8.8, -8.4, -7.67], ["Sc", 8.63, -8.36, -4.57], ["Sc", 8.63, -8.52, -1.45], ["Sc", 8.51, -8.55, 1.69], ["Sc", 11.62, -15.57, -4.76], ["Sc", 8.26, -5.31, -7.58], ["Sc", 8.27, -5.43, -1.65], ["Sc", 8.13, -5.44, 1.57], ["Sc", 8.4, -5.53, 4.69], ["Sc", 8.83, -1.57, -1.65], ["Sc", 8.74, -1.41, 1.54], ["Sc", 12.19, -8.17, -7.7], ["Sc", 12.15, -18.7, -4.57], ["Sc", 11.6, -15.52, -1.62], ["Sc", 11.82, -12.2, -4.42], ["Sc", 11.97, -11.98, 1.55], ["Sc", 12.26, -8.15, -4.62], ["Sc", 12.34, -7.95, -1.53], ["Sc", 12.4, -8.12, 1.54], ["Sc", 12.55, -8.2, 4.64], ["Sc", 15.72, -15.18, -4.6], ["Sc", 12.27, -4.83, -7.63], ["Sc", 12.34, -4.93, -4.6], ["Sc", 12.05, -4.83, -1.55], ["Sc", 12.05, -5.03, 1.54], ["Sc", 11.94, -5.09, 4.62], ["Sc", 11.67, -1.88, -4.5], ["Sc", 11.82, -1.89, 1.44], ["Sc", 15.3, -8.76, -7.66], ["Sc", 12.34, 2.1, 1.36], ["Sc", 15.66, -15.22, -1.51], ["Sc", 15.19, -12.0, -4.63], ["Sc", 15.03, -12.15, -1.56], ["Sc", 15.12, -12.21, 1.5], ["Sc", 15.02, -12.24, 4.63], ["Sc", 15.4, -8.66, -4.57], ["Sc", 15.46, -8.56, -1.5], ["Sc", 15.55, -8.37, 1.55], ["Sc", 15.75, -8.34, 4.65], ["Sc", 15.7, -8.11, 7.81], ["Sc", 15.77, -4.63, -7.74], ["Sc", 15.84, -4.57, -4.63], ["Sc", 15.94, -4.51, -1.55], ["Sc", 15.99, -4.58, 1.55], ["Sc", 16.0, -4.66, 4.61], ["Sc", 19.35, -11.62, -4.61], ["Sc", 15.75, -1.4, -4.55], ["Sc", 15.76, -1.42, -1.53], ["Sc", 15.54, -1.48, 1.53], ["Sc", 15.46, -1.54, 4.6], ["Sc", 15.45, 1.64, 1.65], ["Sc", 18.97, -5.29, -7.61], ["Sc", 19.23, -11.87, -1.53], ["Sc", 19.11, -11.77, 1.56], ["Sc", 1.42, -15.49, 1.56], ["Sc", 18.71, -8.53, -4.61], ["Sc", 18.65, -8.65, -1.51], ["Sc", 18.66, -8.72, 1.67], ["Sc", 1.24, -12.64, 4.42], ["Sc", 18.97, -5.07, -4.58], ["Sc", 19.07, -4.95, -1.51], ["Sc", 1.59, -8.65, -1.51], ["Sc", 1.78, -8.43, 1.64], ["Sc", 19.44, -1.01, -4.75], ["Sc", 2.04, -4.79, -4.67], ["Sc", 2.04, -4.88, -1.58], ["Sc", 2.1, -4.81, 1.55], ["Sc", 1.6, -1.8, -1.41]]}, "notes_on_the_results": {"doubts": ["In the relaxation up to 19 of a cell's atoms on sites moved by over 0.6 Å, so many of its defects may have changed their form, and the name says only how they began.", "A cell changed its shape by 8%, which a film's surroundings might not allow. So it may no longer have the named structure."]}, "run_times": ["relaxations with the learned potential PET-MAD, and not DFT, 4 runs (212 atoms): 29 to 108 s each on 4 vCPUs (AMD EPYC).", "PBEsol relaxation, in VASP, 5 runs (212 atoms): 1,116 to 8,331 s each on 32 vCPUs (AMD EPYC, Intel Xeon).", "r²SCAN single point with optical matrix elements, in VASP, 6 runs (212 atoms): 3,222 to 6,024 s each on 32 vCPUs (AMD EPYC, Intel Xeon).", "PBEsol single point with optical matrix elements, in VASP, 6 runs (212 atoms): 2,162 to 3,822 s each on 32 vCPUs (AMD EPYC, Intel Xeon).", "LDA single point with optical matrix elements, in VASP, 6 runs (212 atoms): 2,125 to 4,353 s each on 32 vCPUs (AMD EPYC, Intel Xeon)."]}